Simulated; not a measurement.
{"material": "amorphous SiO₂/largely crystalline HfO₂ with an oxide layer of 50% P and 50% U", "family": "dipole layers between amorphous silica and largely crystalline hafnia", "design": {"dopant": "U", "codopant": "P", "share": 50}, "added_cations_1e14_per_cm2": {"P": 3.63, "U": 3.63}, "method": "Learned potentials made this structure. NEP89 quenched the two films, and PET-MAD relaxed them, and then, with every mass set to 25 u, melted the middle of the stack at 5000 K, held it at 3200 K for 4.5 ps, cooled it to 1400 K in 9 ps and then to 100 K, and relaxed it. r²SCAN at 500 eV (PAW, Γ point, dipole correction) then relaxed it for up to 12 steps, towards 0.12 eV/Å. Atoms tagged 0 stayed where the potentials put them, and those tagged 2 moved as one body. The undoped stacks' and crystalline oxides' values were calculated beforehand in the DFT code, with the same PAW files. A threshold shift is the vacuum step of a blank, which is the same stack with a layer of HfO₂, less this stack's. In trials with P alone, no chain of bonds joined the silica to the hafnia in 3 of 16 cells. The shift of such a cell is that of two separate faces with the oxide between them, and not of a bonded gate stack.", "check_against_measurements": "This method missed its check: for six elements, differences between mean shifts were 0.32 V off, where 0.25 was allowed and predicting no change gives 0.44. That supports a large change's direction, and not its size. The other quantities are unchecked. No measured shift was compared for P. No measured shift was compared for U.", "limits": "There is no silicon channel, gate metal or fixed charge, and the layer was put at the interface by hand. The potentials have no explicit long-range electrostatics. PET-MAD's energies favour large dipoles more than r²SCAN's do, so it probably exaggerates differences between layers. The slab's free faces can set its gap. The melt's height is fixed by an assumed volume for each oxide, which the added thickness mostly repeats.", "note": "This is one small glass. Its step scatters from glass to glass by 0.6 to 1.2 V, depending on the layer, so only the mean of many is a prediction. A state's shares are as the DFT code divides it among the atoms, and another division would give other shares.", "zero_of_the_shifts": "The blank only adds HfO₂ to HfO₂, which should shift nothing, yet its vacuum step lies 0.26 ± 0.05 V from that of the stack with no layer, for an unknown cause. So the zero of these shifts is unsure by about that much, and those from the blank were mostly more negative than the measured ones.", "threshold_shift_of_all_cells_V": {"mean": -0.467, "standard_error": 0.073, "cells": 119, "mean_from_the_stack_with_no_layer": -0.19}, "r2SCAN": {"vacuum_step_hafnia_less_silica_eV": -0.204, "slab_gap_eV": 1.232, "highest_filled_state_shares": {"O": 0.95, "Si": 0.0, "Hf": 0.05, "P": 0.0, "U": 0.0}, "lowest_empty_state_shares": {"O": 0.1, "Si": 0.0, "Hf": 0.0, "P": 0.0, "U": 0.9}, "threshold_shift_V": -0.343, "largest_force_left_eV_per_angstrom": 0.079, "dopants": {"P": {"effective_coordination_number": 3.93, "oxygen_bond_angstrom": 1.531, "share_of_its_oxygens_on_Si": 0.38, "share_of_its_oxygens_on_Hf": 0.38}, "U": {"effective_coordination_number": 4.74, "oxygen_bond_angstrom": 2.026, "share_of_its_oxygens_on_Si": 0.05, "share_of_its_oxygens_on_Hf": 0.6}}, "Si_O_Si_bridges": 44, "oxygens_on_one_Si": 8, "O_O_bonds": 0}, "structure_from_the_learned_potentials": {"cell_angstrom": [10.5, 10.5, 30.0], "elements": "O O Si Si O O O O O Si O O O Si Si Si O O Si O Si O O Si O Si O Si O O O O O O O Si Si O Si O Si Si Si O O O Si Si O Si O O O O Si O O Si O O O O O O Si O O O O O Si O Hf O O O O Hf Hf Hf O O O O O Hf O Hf O Hf O O O O Hf Hf O O Hf O O O Hf Hf Hf O O O O Hf O O Hf O O Hf Hf O O O O O O O O Hf O Hf O O O O Hf O O O Hf Hf O Hf O O Hf O P O U O P O O O O U O U P O O O O P O O O O O O O O O O O U", "tags": "010111000101001111101011001110110110000000100001010000011011101101010011221212221111212121112222121211121222112221121122122111121112122122211212111111111111111111111111111111", "positions_angstrom": [[4.548, 9.423, 6.064], [9.721, 3.396, 9.164], [1.286, 8.733, 8.673], [0.477, 2.466, 9.558], [2.409, 2.122, 12.627], [4.103, 0.002, 9.87], [8.358, 1.677, 8.234], [8.595, 7.397, 7.527], [8.01, 4.345, 7.339], [3.814, 6.436, 9.974], [7.079, 8.586, 5.574], [0.104, 1.369, 10.651], [4.397, 6.359, 8.451], [4.321, 5.8, 6.954], [4.821, 9.32, 10.736], [1.695, 0.952, 13.468], [8.391, 7.686, 10.002], [3.79, 9.902, 17.475], [7.698, 6.446, 13.35], [0.946, 1.65, 8.216], [9.423, 6.976, 8.992], [2.76, 8.645, 7.985], [6.044, 1.503, 9.485], [3.948, 2.464, 12.295], [8.089, 6.135, 5.348], [7.242, 4.876, 5.995], [4.83, 1.219, 12.989], [4.421, 1.549, 9.468], [1.808, 0.86, 16.974], [6.336, 0.711, 5.092], [4.112, 7.976, 10.308], [2.25, 6.061, 10.039], [6.229, 2.314, 7.131], [4.256, 9.437, 12.281], [0.616, 6.003, 14.475], [0.662, 1.818, 6.605], [0.393, 9.435, 5.998], [3.767, 2.085, 8.066], [6.037, 2.273, 5.534], [2.039, 2.406, 6.029], [8.977, 3.139, 7.803], [6.831, 1.205, 8.132], [0.12, 10.318, 11.135], [0.237, 0.528, 5.699], [6.647, 10.227, 7.511], [4.456, 2.57, 5.393], [3.451, 2.866, 6.648], [7.918, 8.67, 11.191], [1.895, 8.942, 5.556], [0.923, 5.205, 10.46], [9.952, 2.892, 6.52], [6.951, 3.549, 5.022], [3.434, 4.455, 6.931], [9.718, 8.455, 5.405], [8.378, 7.651, 5.94], [4.034, 2.511, 10.692], [1.414, 3.669, 10.11], [3.227, 8.516, 6.411], [9.077, 9.818, 11.241], [0.833, 5.221, 12.102], [1.042, 1.727, 14.726], [3.613, 6.975, 6.084], [4.555, 5.586, 11.122], [4.552, 3.766, 12.956], [6.135, 9.835, 6.014], [9.915, 5.642, 9.891], [0.512, 7.299, 8.849], [7.669, 7.901, 12.595], [0.296, 9.447, 7.611], [5.799, 5.492, 6.388], [4.957, 5.327, 12.682], [1.11, 9.504, 10.105], [1.546, 0.226, 23.448], [5.381, 8.98, 22.969], [6.422, 0.486, 21.318], [0.178, 0.23, 24.921], [8.527, 8.942, 19.655], [9.384, 1.976, 24.548], [1.546, 7.226, 23.447], [9.384, 8.975, 24.551], [7.917, 7.364, 17.748], [6.3, 2.023, 19.189], [9.06, 5.04, 19.62], [10.019, 7.94, 16.165], [5.426, 7.229, 24.927], [5.706, 2.914, 17.469], [8.238, 0.226, 24.977], [5.456, 5.417, 20.813], [2.658, 1.976, 23.164], [8.006, 6.871, 19.748], [6.478, 3.719, 21.358], [3.582, 1.493, 19.741], [0.179, 7.229, 24.922], [8.238, 3.727, 24.975], [4.131, 8.975, 24.552], [6.795, 7.226, 23.453], [2.462, 6.015, 19.479], [0.131, 5.482, 22.964], [2.288, 0.07, 18.889], [7.906, 1.977, 23.165], [0.454, 9.618, 18.891], [8.622, 0.411, 17.895], [9.41, 3.5, 18.217], [1.546, 3.726, 23.447], [7.68, 0.446, 19.798], [8.238, 7.226, 24.978], [5.427, 0.228, 24.926], [7.907, 5.477, 23.164], [4.096, 6.991, 21.04], [5.213, 2.13, 20.889], [7.909, 8.976, 23.165], [5.427, 3.728, 24.927], [4.13, 5.476, 24.553], [5.296, 7.051, 16.594], [1.109, 3.762, 21.086], [4.131, 1.975, 24.554], [7.238, 5.753, 16.751], [6.774, 6.943, 21.287], [0.132, 8.981, 22.965], [5.38, 5.481, 22.97], [3.991, 3.889, 20.722], [0.178, 3.728, 24.92], [2.986, 3.727, 24.975], [1.558, 7.396, 21.204], [9.386, 5.229, 16.711], [0.087, 1.793, 20.897], [6.354, 5.652, 19.003], [6.796, 0.225, 23.454], [8.989, 2.252, 19.725], [0.142, 6.906, 18.528], [9.239, 0.245, 21.197], [2.986, 0.226, 24.976], [0.384, 5.662, 20.276], [0.131, 1.981, 22.962], [2.66, 8.977, 23.161], [1.322, 0.132, 21.205], [9.382, 5.476, 24.549], [6.795, 3.727, 23.453], [5.38, 1.982, 22.969], [2.573, 3.408, 19.353], [9.622, 7.122, 21.005], [2.985, 7.226, 24.974], [10.3, 9.066, 20.811], [2.658, 5.477, 23.163], [0.101, 6.273, 13.044], [2.928, 8.619, 19.527], [3.972, 5.746, 16.031], [6.564, 5.491, 12.707], [0.591, 1.255, 16.155], [7.589, 3.74, 17.401], [9.12, 5.718, 13.013], [6.287, 9.826, 18.65], [2.911, 0.013, 14.08], [9.229, 9.22, 17.322], [7.524, 6.486, 14.943], [5.568, 9.681, 16.819], [4.343, 10.333, 13.52], [6.444, 9.309, 10.764], [1.19, 1.868, 19.223], [4.27, 6.158, 13.873], [5.597, 1.302, 16.462], [2.849, 7.306, 20.266], [2.484, 4.677, 15.808], [3.919, 3.765, 17.907], [2.323, 7.092, 16.651], [0.214, 7.644, 12.518], [5.194, 9.7, 14.552], [7.339, 9.408, 16.128], [0.757, 10.48, 12.626], [10.235, 0.03, 15.874], [10.301, 2.421, 16.718], [5.664, 4.509, 16.027], [0.834, 4.388, 18.46], [0.636, 6.122, 16.706]]}, "structure_after_r2SCAN": {"cell_angstrom": [10.5, 10.5, 30.0], "elements": "O O Si Si O O O O O Si O O O Si Si Si O O Si O Si O O Si O Si O Si O O O O O O O Si Si O Si O Si Si Si O O O Si Si O Si O O O O Si O O Si O O O O O O Si O O O O O Si O Hf O O O O Hf Hf Hf O O O O O Hf O Hf O Hf O O O O Hf Hf O O Hf O O O Hf Hf Hf O O O O Hf O O Hf O O Hf Hf O O O O O O O O Hf O Hf O O O O Hf O O O Hf Hf O Hf O O Hf O P O U O P O O O O U O U P O O O O P O O O O O O O O O O O U", "tags": "010111000101001111101011001110110110000000100001010000011011101101010011221212221111212121112222121211121222112221121122122111121112122122211212111111111111111111111111111111", "positions_angstrom": [[4.548, 9.423, 6.064], [9.713, 3.391, 9.164], [1.286, 8.733, 8.673], [0.477, 2.475, 9.552], [2.423, 2.125, 12.448], [4.061, 0.079, 9.907], [8.358, 1.677, 8.234], [8.595, 7.397, 7.527], [8.01, 4.345, 7.339], [3.815, 6.476, 9.966], [7.079, 8.586, 5.574], [0.11, 1.382, 10.643], [4.397, 6.359, 8.451], [4.321, 5.8, 6.954], [4.802, 9.365, 10.705], [1.698, 1.033, 13.38], [8.382, 7.702, 9.977], [3.931, 10.199, 17.363], [7.689, 6.553, 13.295], [0.946, 1.65, 8.216], [9.419, 6.983, 8.982], [2.76, 8.645, 7.985], [6.054, 1.501, 9.485], [3.961, 2.547, 12.224], [8.089, 6.135, 5.348], [7.242, 4.876, 5.995], [4.841, 1.29, 12.896], [4.436, 1.599, 9.466], [2.028, 1.3, 16.852], [6.336, 0.711, 5.092], [4.082, 8.031, 10.266], [2.261, 6.075, 10.022], [6.229, 2.314, 7.131], [4.283, 9.464, 12.268], [0.612, 6.257, 14.361], [0.662, 1.818, 6.605], [0.393, 9.435, 5.998], [3.767, 2.085, 8.066], [6.037, 2.273, 5.534], [2.039, 2.406, 6.029], [8.977, 3.139, 7.803], [6.831, 1.205, 8.132], [0.112, 10.328, 11.121], [0.237, 0.528, 5.699], [6.647, 10.227, 7.511], [4.456, 2.57, 5.393], [3.451, 2.866, 6.648], [7.893, 8.729, 11.116], [1.895, 8.942, 5.556], [0.924, 5.227, 10.424], [9.952, 2.892, 6.52], [6.951, 3.549, 5.022], [3.434, 4.455, 6.931], [9.718, 8.455, 5.405], [8.378, 7.651, 5.94], [4.116, 2.65, 10.632], [1.412, 3.689, 10.086], [3.227, 8.516, 6.411], [9.055, 9.867, 11.182], [0.824, 5.277, 12.068], [1.116, 1.947, 14.582], [3.613, 6.975, 6.084], [4.582, 5.665, 11.12], [4.503, 3.843, 12.954], [6.135, 9.835, 6.014], [9.907, 5.636, 9.852], [0.512, 7.299, 8.849], [7.61, 7.983, 12.516], [0.296, 9.447, 7.611], [5.799, 5.492, 6.388], [4.962, 5.392, 12.676], [1.111, 9.522, 10.093], [1.723, 0.568, 23.285], [5.558, 9.322, 22.806], [6.573, 0.823, 21.159], [0.355, 0.571, 24.758], [8.698, 9.258, 19.496], [9.56, 2.317, 24.385], [1.722, 7.568, 23.284], [9.56, 9.316, 24.388], [8.003, 7.676, 17.612], [6.43, 2.319, 19.04], [9.216, 5.346, 19.505], [10.125, 8.222, 16.003], [5.603, 7.571, 24.764], [5.831, 3.139, 17.308], [8.415, 0.567, 24.814], [5.609, 5.741, 20.672], [2.835, 2.318, 23.001], [8.164, 7.185, 19.614], [6.63, 4.044, 21.187], [3.721, 1.859, 19.558], [0.356, 7.57, 24.758], [8.415, 4.068, 24.812], [4.308, 9.316, 24.389], [6.972, 7.568, 23.29], [2.551, 6.328, 19.322], [0.308, 5.823, 22.801], [2.429, 0.409, 18.761], [8.083, 2.318, 23.002], [0.598, 9.968, 18.729], [8.743, 0.712, 17.73], [9.527, 3.797, 18.08], [1.723, 4.068, 23.284], [7.829, 0.771, 19.66], [8.414, 7.567, 24.815], [5.604, 0.57, 24.763], [8.084, 5.819, 23.001], [4.234, 7.304, 20.838], [5.36, 2.472, 20.747], [8.086, 9.317, 23.002], [5.604, 4.069, 24.764], [4.307, 5.817, 24.39], [5.359, 7.2, 16.562], [1.269, 4.095, 20.93], [4.308, 2.316, 24.391], [7.291, 6.01, 16.692], [6.928, 7.272, 21.123], [0.308, 9.322, 22.802], [5.557, 5.822, 22.807], [4.144, 4.235, 20.534], [0.355, 4.069, 24.756], [3.162, 4.068, 24.812], [1.706, 7.728, 21.048], [9.454, 5.515, 16.62], [0.221, 2.119, 20.754], [6.519, 5.942, 18.859], [6.972, 0.567, 23.291], [9.108, 2.574, 19.597], [0.213, 7.269, 18.374], [9.397, 0.563, 21.039], [3.163, 0.567, 24.813], [0.515, 5.973, 20.194], [0.308, 2.322, 22.799], [2.836, 9.318, 22.998], [1.492, 0.469, 21.018], [9.559, 5.818, 24.386], [6.971, 4.068, 23.29], [5.556, 2.323, 22.806], [2.701, 3.748, 19.2], [9.77, 7.456, 20.874], [3.162, 7.567, 24.811], [10.469, 9.393, 20.666], [2.835, 5.818, 23.0], [0.088, 6.392, 12.92], [3.038, 8.925, 19.348], [4.03, 5.89, 15.987], [6.57, 5.532, 12.725], [0.758, 1.558, 16.062], [7.691, 3.985, 17.275], [9.114, 5.837, 12.937], [6.443, 10.092, 18.535], [2.92, 0.109, 14.014], [9.335, 9.482, 17.221], [7.565, 6.714, 14.874], [5.696, 9.907, 16.723], [4.351, 10.421, 13.46], [6.424, 9.359, 10.667], [1.304, 2.225, 19.076], [4.268, 6.254, 13.843], [5.733, 1.507, 16.328], [2.975, 7.62, 20.091], [2.492, 4.904, 15.704], [4.053, 4.115, 17.717], [2.431, 7.31, 16.52], [0.199, 7.718, 12.288], [5.222, 9.838, 14.506], [7.461, 9.715, 15.998], [0.734, 10.518, 12.622], [10.505, 0.245, 15.883], [10.401, 2.695, 16.577], [5.758, 4.725, 15.876], [0.951, 4.724, 18.28], [0.698, 6.41, 16.576]]}, "run_times": ["melt and quench of 2 cells with the learned potential PET-MAD, 64 runs (174 atoms): 2,369 to 5,615 s each on 4 vCPUs (AMD EPYC, Intel Xeon).", "r²SCAN relaxation, 128 runs (174 atoms): 483 to 8,116 s each on 16 vCPUs (AMD EPYC, Intel Xeon).", "HSE06 single point, 4 runs (174 atoms): 619 to 844 s each on 16 vCPUs (AMD EPYC)."]}